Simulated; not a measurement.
{"formula": "Sc8CSe3S4", "space_group": "R-3m", "property": "optical response and colour of a metal", "method": {"name": "r²SCAN", "program": "dft", "known_error": "In our tests on 21 metals, its reflectance near 633 nm missed the measured one by 4 percentage points in the median, but by 19 to 28 in copper, TiN and AuAl₂, and in an earlier test by 38 in VN."}, "notes": ["The spectrum is that of independent particles, without local fields or spin–orbit coupling. The free electrons' damping isn't calculated, but taken as 0.1 eV. The transitions between bands are smeared by 0.1 eV, and their lifetimes, which would smooth peaks and dips, are left out.", "A reflectance is a flat surface's at normal incidence, and the colour is that of its mirror reflection in daylight. They and ε are means over polarisations. The film is free-standing and has that mean ε, and the sunlight is AM1.5G. The sphere is far smaller than the wavelength, and a value for a range is a mean over photon energy. The dip is the lowest clear local minimum from 390 to 750 nm, and its place is only rough.", "The lowest plasmon is taken as the first energy at which ε₁ rises through zero with an ε₂ under 2, or under 5 if that zero is sharp. The strongest peak of energy loss can lie far higher. Over 8 eV ε₁ often grazes zero, so the plasmon can be many eV wide, and another zero could have counted. Its energy hasn't been tested against measurement."], "structure": {"cell": {"a": 7.469, "c": 18.037}, "sites": [["Sc", "6c", 0, 0, 0.2416], ["Sc", "18h", 0.1461, 0.8539, 0.0786], ["C", "3a", 0, 0, 0], ["Se", "9e", 0.5, 0, 0], ["S", "3b", 0, 0, 0.5], ["S", "9d", 0.5, 0, 0.5]], "relaxed_in": "r²SCAN", "starting_structure": "a calculated one from the Alexandria database"}, "values": {"unscreened_plasma_energy_of_free_electrons_eV": 3.1, "least_unscreened_plasma_energy_over_polarisations_eV": 3.01, "polarisation_of_plasmon_and_onset": "none, as they are those of the mean ε", "lowest_plasmon_eV": 19.06, "interband_onset_eV": null, "reflectance_percent": {"450 nm": 24, "550 nm": 21, "633 nm": 38, "650 nm": 40}, "permittivity_at_633_nm": {"ε1": -1.1, "ε2": 5.1}, "dip_in_reflectance": {"wavelength_nm": 540, "reflectance_percent": 20}, "interband_ε2": {"0.5 eV": 32, "0.75 eV": 28, "1 eV": 21, "1.25 eV": 11, "1.5 eV": 7.9, "2 eV": 4.7, "3 eV": 4.7, "5 eV": 9.0}, "plasmonic_quality_−ε1/ε2_at_633_nm": 0.22, "colour_CIELAB": {"L*": 57, "a*": 16, "b*": 3, "C*": 16}, "sunlight_absorbed_by_an_opaque_piece_percent": 54, "daylight_through_a_10_nm_film_percent": 66, "width_of_hyperbolic_range_eV": 0.0, "absorption_of_a_small_sphere_in_water_um2_per_um3": {"400 to 700 nm": 24, "700 to 1350 nm": 14}, "mean_interband_ε2_from_800_to_2500_nm": 19}, "ground_state": {"method": "r²SCAN", "program": "dft", "energy_above_hull_meV_per_atom": 48, "magnetic_order": "none"}, "notes_on_the_results": {"notes": ["The free electrons' plasma energy is 3.10 eV (3.0 across c and 3.3 along c). The mean ε₁ first rises through zero at 2.09 eV, but with an ε₂ of 4.2 that is too damped to count as a plasmon. With such a loss a zero counts only if its width is under a fifth of its energy, and this one's width is 0.87 eV. The lowest zero that is sharp, or has little loss, is the plasmon at 19.06 eV.", "Up to 8 eV, the mean ε₂ of the transitions between bands has local peaks of 5.3 at 2.8 eV and 9.1 at 5.0 eV. It is already over 1 at 0.3 eV, the lowest energy that is looked at, so no onset is given. A clear window, in which it stays under 1 just above the plasmon, is looked for only where the plasmon lies under 5 eV.", "At 633 nm, by axis, ε is −0.33 + 5.3i across c and −2.8 + 4.7i along c. Depending on the polarisation, it reflects 33% across c and 47% along c, a contrast of 14 points.", "Between 0.5 and 5 eV, a small sphere of it in water absorbs with its most prominent peak at 2.00 eV, where its cross-section for each volume is 35 μm² per μm³ and ε is −2.3 + 4.3i for the polarisation that absorbs most. The sphere's plasmon needs ε₁ near −3.5 and a small ε₂.", "From 6.71 eV to 6.88 eV, ε₁ is negative for one polarisation and positive for another, and that is the widest of several such stretches. But to count as hyperbolic it has to be larger in size than ε₂ in both, and no such range is 0.05 eV wide. Within that stretch it comes nearest at 6.80 eV, where ε is 0.33 + 5.7i across c and −0.35 + 6.0i along c."]}, "run_times": {"this_property": ["r²SCAN single point with independent-particle optics (16 atoms, 6×6×6 k-mesh, 209 bands, k·p interpolation between the k-points): 2.4 min on 4 vCPUs (Intel Xeon)."]}}